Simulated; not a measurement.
{"formula": "MgSe2", "space_group": "Pa-3", "property": "band gap under pressure", "method": {"name": "r²SCAN, from cells of slightly less and more volume with the shape and atoms relaxed, at 0 K", "program": "dft", "known_error": "In our tests of r²SCAN on nine mostly stiff crystals without moments, the gap's dE/d ln V was on average 1.0 eV from the measured one and its dE/dP 7 meV per GPa, though a soft crystal's error per GPa can be many times that."}, "notes": ["The remaining notes are on the crystal's structure and ground state.", "The gap in r²SCAN is typically 20 to 30% too narrow, by our tests."], "caution": "Some of these results are doubtful; see the notes after them.", "structure": {"cell": {"a": 6.473}, "sites": [["Mg", "4a", 0, 0, 0], ["Se", "8c", 0.394, 0.394, 0.394]], "relaxed_in": "r²SCAN", "starting_structure": "a calculated one from the Materials Project"}, "values": {"gap_slope_with_pressure_meV_per_GPa": 12.2, "gap_slope_with_log_volume_eV": -0.67, "least_direct_gap_slope_with_log_volume_eV": 1.32, "hydrostatic_bulk_modulus_GPa": 54.8}, "ground_state": {"method": "r²SCAN", "program": "dft", "energy_above_hull_meV_per_atom": 0, "band_gap_eV": 2.08, "magnetic_order": "none"}, "notes_on_the_results": {"notes": ["With 2% less and more volume (steps of 0.02 in ln V), and the shape and atoms relaxed, the pressure changes by +1.15 and −1.05 GPa, which is a bulk modulus of 54.8 GPa.", "The r²SCAN gap changes by +13 meV when squeezed and by −13 meV when stretched, so dE/d ln V is −0.67 eV and dE/dP is 12.2 meV per GPa.", "The least direct gap changes by −26 meV when squeezed and by +26 meV when stretched, so its dE/d ln V is 1.32 eV and its dE/dP is −24.1 meV per GPa.", "A slope of under 1 eV in the volume is within the method's error, so even its sign is unsure."]}, "run_times": {"this_property": ["r²SCAN relaxation in a fixed cell, 3 runs (12 atoms, 128 k-points): from 10 s (1 step) to 21 s (3 steps) on 4 vCPUs (AMD EPYC), summing to 49 s.", "r²SCAN single point with band energies, 3 runs (12 atoms, 32 k-points, bands at 34 k-points): 10 to 24 s each on 4 vCPUs, summing to 58 s.", "Together these used 7.1 vCPU-minutes."]}}